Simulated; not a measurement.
{"series": "Responses to fields and strains: ZnO with n uncompensated anion vacancies, in a cell of 48 formula units, stress-free", "what_changes": "the number n", "about": "These values are gathered from the members' own records, and the series may have further members that aren't given here. A pair of members is compared in the methods that have both. The methods disagree on it if two put it in opposite orders, each by more than any stated margin, and it's otherwise too close to tell if one is within that margin. Signs are counted likewise. A percentage is null where the mean size is within the margin. Agreement between methods doesn't show that they're right.", "quantities": [{"quantity": "the wurtzite phase's static permittivity along c", "methods_and_checks": ["DFT, for one domain at 0 K, from structures that the learned potential PET-MAD proposed. Each functional has its own relaxations. Against measurements, the static permittivity of stress-free cells in r²SCAN+rVV10 had errors of +12 to +18% (2 values) in ZnO and its alloys."], "members": [{"member": "n = 0 (Zn48O48)", "r²SCAN+rVV10": 9.52, "r²SCAN": 9.65, "PBEsol": 10.86, "LDA": 10.11, "HSE06": 9.04}, {"member": "n = 1 (Zn48O47)", "r²SCAN+rVV10": 9.76, "r²SCAN": 9.93, "PBEsol": 10.9, "LDA": 10.17, "HSE06": 9.5}, {"member": "n = 2 (Zn48O46)", "r²SCAN+rVV10": 9.92, "r²SCAN": 10.09, "PBEsol": 10.97, "LDA": 10.26, "HSE06": 9.75}, {"member": "n = 3 (Zn48O45)", "r²SCAN+rVV10": 10.24, "r²SCAN": 10.45, "PBEsol": 11.27, "LDA": 10.52, "HSE06": 10.21}], "agreement": {"margin": 0.05, "all methods": {"on_each_member's_sign": {"agree": 4, "disagree": 0}, "on_each_pair's_order": {"agree": 5, "disagree": 0, "too_close_to_tell": 1}}, "r²SCAN against r²SCAN+rVV10": {"on_each_member's_sign": {"agree": 4, "disagree": 0}, "on_each_pair's_order": {"agree": 6, "disagree": 0}, "mean_difference": 0.17, "mean_absolute_difference_as_percent_of_the_mean_size": 1.7, "mean_absolute_difference_in_changes_between_members_as_percent_of_their_mean_size": 10.3}, "PBEsol against r²SCAN+rVV10": {"on_each_member's_sign": {"agree": 4, "disagree": 0}, "on_each_pair's_order": {"agree": 5, "disagree": 0, "too_close_to_tell": 1}, "mean_difference": 1.14, "mean_absolute_difference_as_percent_of_the_mean_size": 11.6, "mean_absolute_difference_in_changes_between_members_as_percent_of_their_mean_size": 44.0}, "LDA against r²SCAN+rVV10": {"on_each_member's_sign": {"agree": 4, "disagree": 0}, "on_each_pair's_order": {"agree": 6, "disagree": 0}, "mean_difference": 0.405, "mean_absolute_difference_as_percent_of_the_mean_size": 4.1, "mean_absolute_difference_in_changes_between_members_as_percent_of_their_mean_size": 43.1}, "HSE06 against r²SCAN+rVV10": {"on_each_member's_sign": {"agree": 4, "disagree": 0}, "on_each_pair's_order": {"agree": 6, "disagree": 0}, "mean_difference": -0.235, "mean_absolute_difference_as_percent_of_the_mean_size": 2.4, "mean_absolute_difference_in_changes_between_members_as_percent_of_their_mean_size": 62.1}}}, {"quantity": "the wurtzite phase's e33, in C/m²", "methods_and_checks": ["DFT, for one domain at 0 K, from structures that the learned potential PET-MAD proposed. Each functional has its own relaxations. Against measurements, the constants e of stress-free cells in r²SCAN+rVV10 had errors of +9 to +43% (3 values) in ZnO and its alloys."], "members": [{"member": "n = 0 (Zn48O48)", "r²SCAN+rVV10": 1.33, "r²SCAN": 1.26, "PBEsol": 1.25, "LDA": 1.32, "HSE06": 1.16}, {"member": "n = 1 (Zn48O47)", "r²SCAN+rVV10": 1.27, "r²SCAN": 1.2, "PBEsol": 1.18, "LDA": 1.25, "HSE06": 1.09}, {"member": "n = 2 (Zn48O46)", "r²SCAN+rVV10": 1.27, "r²SCAN": 1.19, "PBEsol": 1.17, "LDA": 1.25, "HSE06": 1.05}, {"member": "n = 3 (Zn48O45)", "r²SCAN+rVV10": 1.2, "r²SCAN": 1.12, "PBEsol": 1.11, "LDA": 1.19, "HSE06": 0.98}], "agreement": {"margin": 0.015, "all methods": {"on_each_member's_sign": {"agree": 4, "disagree": 0}, "on_each_pair's_order": {"agree": 5, "disagree": 0, "too_close_to_tell": 1}}, "r²SCAN against r²SCAN+rVV10": {"on_each_member's_sign": {"agree": 4, "disagree": 0}, "on_each_pair's_order": {"agree": 5, "disagree": 0, "too_close_to_tell": 1}, "mean_difference": -0.075, "mean_absolute_difference_as_percent_of_the_mean_size": 5.9, "mean_absolute_difference_in_changes_between_members_as_percent_of_their_mean_size": 10.3}, "PBEsol against r²SCAN+rVV10": {"on_each_member's_sign": {"agree": 4, "disagree": 0}, "on_each_pair's_order": {"agree": 5, "disagree": 0, "too_close_to_tell": 1}, "mean_difference": -0.09, "mean_absolute_difference_as_percent_of_the_mean_size": 7.1, "mean_absolute_difference_in_changes_between_members_as_percent_of_their_mean_size": 15.4}, "LDA against r²SCAN+rVV10": {"on_each_member's_sign": {"agree": 4, "disagree": 0}, "on_each_pair's_order": {"agree": 5, "disagree": 0, "too_close_to_tell": 1}, "mean_difference": -0.015, "mean_absolute_difference_as_percent_of_the_mean_size": 1.2, "mean_absolute_difference_in_changes_between_members_as_percent_of_their_mean_size": 10.3}, "HSE06 against r²SCAN+rVV10": {"on_each_member's_sign": {"agree": 4, "disagree": 0}, "on_each_pair's_order": {"agree": 5, "disagree": 0, "too_close_to_tell": 1}, "mean_difference": -0.198, "mean_absolute_difference_as_percent_of_the_mean_size": 15.6, "mean_absolute_difference_in_changes_between_members_as_percent_of_their_mean_size": 48.7}}}, {"quantity": "the wurtzite phase's d33 with its plane clamped, in pm/V", "methods_and_checks": ["DFT, for one domain at 0 K, from structures that the learned potential PET-MAD proposed. Each functional has its own relaxations. Against measurements, the constants d of stress-free cells in r²SCAN+rVV10 had errors of +71 to +122% (2 values) in ZnO and its alloys."], "members": [{"member": "n = 0 (Zn48O48)", "r²SCAN+rVV10": 5.95, "r²SCAN": 5.71, "PBEsol": 5.75, "LDA": 5.51, "HSE06": 5.3}, {"member": "n = 1 (Zn48O47)", "r²SCAN+rVV10": 5.85, "r²SCAN": 5.59, "PBEsol": 5.64, "LDA": 5.42, "HSE06": 5.15}, {"member": "n = 2 (Zn48O46)", "r²SCAN+rVV10": 6.2, "r²SCAN": 5.89, "PBEsol": 5.92, "LDA": 5.7, "HSE06": 5.26}, {"member": "n = 3 (Zn48O45)", "r²SCAN+rVV10": 5.95, "r²SCAN": 5.62, "PBEsol": 5.66, "LDA": 5.47, "HSE06": 5.02}], "agreement": {"margin": 0.05, "all methods": {"on_each_member's_sign": {"agree": 4, "disagree": 0}, "on_each_pair's_order": {"agree": 3, "disagree": 1, "too_close_to_tell": 2}}, "r²SCAN against r²SCAN+rVV10": {"on_each_member's_sign": {"agree": 4, "disagree": 0}, "on_each_pair's_order": {"agree": 4, "disagree": 0, "too_close_to_tell": 2}, "mean_difference": -0.285, "mean_absolute_difference_as_percent_of_the_mean_size": 4.8, "mean_absolute_difference_in_changes_between_members_as_percent_of_their_mean_size": 30.5}, "PBEsol against r²SCAN+rVV10": {"on_each_member's_sign": {"agree": 4, "disagree": 0}, "on_each_pair's_order": {"agree": 4, "disagree": 0, "too_close_to_tell": 2}, "mean_difference": -0.245, "mean_absolute_difference_as_percent_of_the_mean_size": 4.1, "mean_absolute_difference_in_changes_between_members_as_percent_of_their_mean_size": 32.4}, "LDA against r²SCAN+rVV10": {"on_each_member's_sign": {"agree": 4, "disagree": 0}, "on_each_pair's_order": {"agree": 4, "disagree": 0, "too_close_to_tell": 2}, "mean_difference": -0.463, "mean_absolute_difference_as_percent_of_the_mean_size": 7.7, "mean_absolute_difference_in_changes_between_members_as_percent_of_their_mean_size": 23.8}, "HSE06 against r²SCAN+rVV10": {"on_each_member's_sign": {"agree": 4, "disagree": 0}, "on_each_pair's_order": {"agree": 3, "disagree": 1, "too_close_to_tell": 2}, "mean_difference": -0.805, "mean_absolute_difference_as_percent_of_the_mean_size": 13.4, "mean_absolute_difference_in_changes_between_members_as_percent_of_their_mean_size": 104.8}}}, {"quantity": "the wurtzite phase's thickness coupling kt², in %", "methods_and_checks": ["DFT, for one domain at 0 K, from structures that the learned potential PET-MAD proposed. Each functional has its own relaxations. This quantity wasn't checked against measurements in ZnO."], "members": [{"member": "n = 0 (Zn48O48)", "r²SCAN+rVV10": 8.6, "r²SCAN": 7.8, "PBEsol": 6.9, "LDA": 7.5, "HSE06": 7.1}, {"member": "n = 1 (Zn48O47)", "r²SCAN+rVV10": 7.9, "r²SCAN": 7.1, "PBEsol": 6.5, "LDA": 7.0, "HSE06": 6.2}, {"member": "n = 2 (Zn48O46)", "r²SCAN+rVV10": 8.2, "r²SCAN": 7.3, "PBEsol": 6.7, "LDA": 7.3, "HSE06": 6.0}, {"member": "n = 3 (Zn48O45)", "r²SCAN+rVV10": 7.3, "r²SCAN": 6.4, "PBEsol": 5.9, "LDA": 6.5, "HSE06": 5.2}], "agreement": {"margin": 0.15, "all methods": {"on_each_member's_sign": {"agree": 4, "disagree": 0}, "on_each_pair's_order": {"agree": 5, "disagree": 1}}, "r²SCAN against r²SCAN+rVV10": {"on_each_member's_sign": {"agree": 4, "disagree": 0}, "on_each_pair's_order": {"agree": 6, "disagree": 0}, "mean_difference": -0.85, "mean_absolute_difference_as_percent_of_the_mean_size": 10.6, "mean_absolute_difference_in_changes_between_members_as_percent_of_their_mean_size": 9.5}, "PBEsol against r²SCAN+rVV10": {"on_each_member's_sign": {"agree": 4, "disagree": 0}, "on_each_pair's_order": {"agree": 6, "disagree": 0}, "mean_difference": -1.5, "mean_absolute_difference_as_percent_of_the_mean_size": 18.7, "mean_absolute_difference_in_changes_between_members_as_percent_of_their_mean_size": 23.8}, "LDA against r²SCAN+rVV10": {"on_each_member's_sign": {"agree": 4, "disagree": 0}, "on_each_pair's_order": {"agree": 6, "disagree": 0}, "mean_difference": -0.925, "mean_absolute_difference_as_percent_of_the_mean_size": 11.6, "mean_absolute_difference_in_changes_between_members_as_percent_of_their_mean_size": 21.4}, "HSE06 against r²SCAN+rVV10": {"on_each_member's_sign": {"agree": 4, "disagree": 0}, "on_each_pair's_order": {"agree": 5, "disagree": 1}, "mean_difference": -1.87, "mean_absolute_difference_as_percent_of_the_mean_size": 23.4, "mean_absolute_difference_in_changes_between_members_as_percent_of_their_mean_size": 59.5}}}, {"quantity": "the wurtzite phase's C33, in GPa", "methods_and_checks": ["DFT, for one domain at 0 K, from structures that the learned potential PET-MAD proposed. Each functional has its own relaxations. Against measurements, the stiffness of stress-free cells in r²SCAN+rVV10 had errors of −19 to +14% (5 values) in ZnO and its alloys."], "members": [{"member": "n = 0 (Zn48O48)", "r²SCAN+rVV10": 223.0, "r²SCAN": 221.0, "PBEsol": 217.0, "LDA": 239.0, "HSE06": 219.0}, {"member": "n = 1 (Zn48O47)", "r²SCAN+rVV10": 217.0, "r²SCAN": 214.0, "PBEsol": 209.0, "LDA": 232.0, "HSE06": 211.0}, {"member": "n = 2 (Zn48O46)", "r²SCAN+rVV10": 204.0, "r²SCAN": 202.0, "PBEsol": 198.0, "LDA": 219.0, "HSE06": 199.0}, {"member": "n = 3 (Zn48O45)", "r²SCAN+rVV10": 203.0, "r²SCAN": 200.0, "PBEsol": 196.0, "LDA": 217.0, "HSE06": 195.0}], "agreement": {"margin": 1.5, "all methods": {"on_each_member's_sign": {"agree": 4, "disagree": 0}, "on_each_pair's_order": {"agree": 5, "disagree": 0, "too_close_to_tell": 1}}, "r²SCAN against r²SCAN+rVV10": {"on_each_member's_sign": {"agree": 4, "disagree": 0}, "on_each_pair's_order": {"agree": 5, "disagree": 0, "too_close_to_tell": 1}, "mean_difference": -2.5, "mean_absolute_difference_as_percent_of_the_mean_size": 1.2, "mean_absolute_difference_in_changes_between_members_as_percent_of_their_mean_size": 5.5}, "PBEsol against r²SCAN+rVV10": {"on_each_member's_sign": {"agree": 4, "disagree": 0}, "on_each_pair's_order": {"agree": 5, "disagree": 0, "too_close_to_tell": 1}, "mean_difference": -6.75, "mean_absolute_difference_as_percent_of_the_mean_size": 3.2, "mean_absolute_difference_in_changes_between_members_as_percent_of_their_mean_size": 9.6}, "LDA against r²SCAN+rVV10": {"on_each_member's_sign": {"agree": 4, "disagree": 0}, "on_each_pair's_order": {"agree": 5, "disagree": 0, "too_close_to_tell": 1}, "mean_difference": 15.0, "mean_absolute_difference_as_percent_of_the_mean_size": 7.1, "mean_absolute_difference_in_changes_between_members_as_percent_of_their_mean_size": 8.2}, "HSE06 against r²SCAN+rVV10": {"on_each_member's_sign": {"agree": 4, "disagree": 0}, "on_each_pair's_order": {"agree": 5, "disagree": 0, "too_close_to_tell": 1}, "mean_difference": -5.75, "mean_absolute_difference_as_percent_of_the_mean_size": 2.7, "mean_absolute_difference_in_changes_between_members_as_percent_of_their_mean_size": 17.8}}}]}